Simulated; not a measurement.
{"series": "Core levels of the products of the adsorption of butanal on amorphous SiO₂", "what_changes": "how the surface is ended", "about": "These values are gathered from the members' own records, and the series may have further members that aren't given here. A pair of members is compared in the methods that have both. The methods disagree on it if two put it in opposite orders, each by more than any stated margin, and it's otherwise too close to tell if one is within that margin. Signs are counted likewise. A percentage is null where the mean size is within the margin. Agreement between methods doesn't show that they're right.", "quantities": [{"quantity": "O 1s binding energy from the clean face's vacuum level, in eV", "methods_and_checks": ["Plane-wave PAW DFT in VASP 6.6.1, as the difference of total energies with and without a core hole, corrected on a surface for the hole's periodic images. Each functional takes the same structure, which r²SCAN+rVV10 in our DFT code relaxed, mostly from a learned potential's proposal. Each element's binding energies are tied to one measured line, so the functionals' agreement on their size shows little, and it's their changes between members that test them. The runs have a frozen core, and on our test molecules r²SCAN's 2p shifts of Al, Si, P and S were on average 6 to 7% larger than all-electron PySCF's, by up to 0.6 eV, and some metals' were off by as large a share or more. A small shift whose initial- and final-state parts nearly cancel can be off by a larger one. A member with unlike atoms of an element gives the sort that its note names. Unless the quantity names an element, that atom can be of another element from one member to the next, as the one that binds comes first. Outside metals each face has its own zero, its vacuum level, so a change of binding energy between faces includes that of their potentials, and spectra wouldn't show it as it stands. Members can differ in their site and coverage, and their own records have the known errors."], "members": [{"member": "amorphous SiO₂ with 4.1 Si–CH₃ per nm²", "note": "1s of O in C4H8O, bonded to C, and to Si of the surface; its sort is unchecked against measurements", "r²SCAN": 536.73, "HSE06": 536.7, "PBEsol": 536.8}, {"member": "amorphous SiO₂ with 4.1 F per nm²", "note": "1s of O in C4H8O, bonded to C, and to Si of the surface; its sort is unchecked against measurements", "r²SCAN": 538.42, "HSE06": 538.43, "PBEsol": 538.45}, {"member": "amorphous SiO₂ with 4.1 OH per nm²", "note": "1s of O in C4H8O, bonded to C, and to Si of the surface; its sort is unchecked against measurements", "r²SCAN": 538.45, "HSE06": 538.45, "PBEsol": 538.48}, {"member": "amorphous SiO₂ with 2.1 OSiMe₃ and 2.1 OH per nm²", "note": "1s of O in C4H8O, bonded to C, and to Si of the surface; its sort is unchecked against measurements", "r²SCAN": 536.54, "HSE06": 536.51, "PBEsol": 536.61}, {"member": "dried amorphous SiO₂, with strained, exposed Si and 1.4 free OH per nm²", "note": "1s of O in C4H8O, bonded to C, and to Si of the surface; its sort is unchecked against measurements", "r²SCAN": 538.05, "HSE06": 538.05, "PBEsol": 538.09}], "agreement": {"margin": 0.1, "all methods": {"on_each_member's_sign": {"agree": 5, "disagree": 0}, "on_each_pair's_order": {"agree": 9, "disagree": 0, "too_close_to_tell": 1}}, "HSE06 against r²SCAN": {"on_each_member's_sign": {"agree": 5, "disagree": 0}, "on_each_pair's_order": {"agree": 9, "disagree": 0, "too_close_to_tell": 1}, "mean_difference": -0.01, "mean_absolute_difference_as_percent_of_the_mean_size": 0.0, "mean_absolute_difference_in_changes_between_members_as_percent_of_their_mean_size": 2.0}, "PBEsol against r²SCAN": {"on_each_member's_sign": {"agree": 5, "disagree": 0}, "on_each_pair's_order": {"agree": 9, "disagree": 0, "too_close_to_tell": 1}, "mean_difference": 0.048, "mean_absolute_difference_as_percent_of_the_mean_size": 0.0, "mean_absolute_difference_in_changes_between_members_as_percent_of_their_mean_size": 2.2}}}, {"quantity": "shift from free butanal's O bonded to C, in eV", "methods_and_checks": ["Plane-wave PAW DFT in VASP 6.6.1, as the difference of total energies with and without a core hole, corrected on a surface for the hole's periodic images. Each functional takes the same structure, which r²SCAN+rVV10 in our DFT code relaxed, mostly from a learned potential's proposal. Each element's binding energies are tied to one measured line, so the functionals' agreement on their size shows little, and it's their changes between members that test them. The runs have a frozen core, and on our test molecules r²SCAN's 2p shifts of Al, Si, P and S were on average 6 to 7% larger than all-electron PySCF's, by up to 0.6 eV, and some metals' were off by as large a share or more. A small shift whose initial- and final-state parts nearly cancel can be off by a larger one. A member with unlike atoms of an element gives the sort that its note names. Unless the quantity names an element, that atom can be of another element from one member to the next, as the one that binds comes first. Outside metals each face has its own zero, its vacuum level, so a change of binding energy between faces includes that of their potentials, and spectra wouldn't show it as it stands. Members can differ in their site and coverage, and their own records have the known errors."], "members": [{"member": "amorphous SiO₂ with 4.1 Si–CH₃ per nm²", "note": "1s of O in C4H8O, bonded to C, and to Si of the surface; counted from free butanal's O bonded to C; its sort is unchecked against measurements", "r²SCAN": -1.47, "HSE06": -1.51, "PBEsol": -1.49}, {"member": "amorphous SiO₂ with 4.1 F per nm²", "note": "1s of O in C4H8O, bonded to C, and to Si of the surface; counted from free butanal's O bonded to C; its sort is unchecked against measurements", "r²SCAN": 0.22, "HSE06": 0.23, "PBEsol": 0.16}, {"member": "amorphous SiO₂ with 4.1 OH per nm²", "note": "1s of O in C4H8O, bonded to C, and to Si of the surface; counted from free butanal's O bonded to C; its sort is unchecked against measurements", "r²SCAN": 0.25, "HSE06": 0.25, "PBEsol": 0.19}, {"member": "amorphous SiO₂ with 2.1 OSiMe₃ and 2.1 OH per nm²", "note": "1s of O in C4H8O, bonded to C, and to Si of the surface; counted from free butanal's O bonded to C; its sort is unchecked against measurements", "r²SCAN": -1.66, "HSE06": -1.69, "PBEsol": -1.68}, {"member": "dried amorphous SiO₂, with strained, exposed Si and 1.4 free OH per nm²", "note": "1s of O in C4H8O, bonded to C, and to Si of the surface; counted from free butanal's O bonded to C; its sort is unchecked against measurements", "r²SCAN": -0.15, "HSE06": -0.15, "PBEsol": -0.2}], "agreement": {"margin": 0.1, "all methods": {"on_each_member's_sign": {"agree": 5, "disagree": 0}, "on_each_pair's_order": {"agree": 9, "disagree": 0, "too_close_to_tell": 1}}, "HSE06 against r²SCAN": {"on_each_member's_sign": {"agree": 5, "disagree": 0}, "on_each_pair's_order": {"agree": 9, "disagree": 0, "too_close_to_tell": 1}, "mean_difference": -0.012, "mean_absolute_difference_as_percent_of_the_mean_size": 2.1, "mean_absolute_difference_in_changes_between_members_as_percent_of_their_mean_size": 2.4}, "PBEsol against r²SCAN": {"on_each_member's_sign": {"agree": 5, "disagree": 0}, "on_each_pair's_order": {"agree": 9, "disagree": 0, "too_close_to_tell": 1}, "mean_difference": -0.042, "mean_absolute_difference_as_percent_of_the_mean_size": 5.6, "mean_absolute_difference_in_changes_between_members_as_percent_of_their_mean_size": 2.2}}}, {"quantity": "C 1s binding energy from the clean face's vacuum level, in eV", "methods_and_checks": ["Plane-wave PAW DFT in VASP 6.6.1, as the difference of total energies with and without a core hole, corrected on a surface for the hole's periodic images. Each functional takes the same structure, which r²SCAN+rVV10 in our DFT code relaxed, mostly from a learned potential's proposal. Each element's binding energies are tied to one measured line, so the functionals' agreement on their size shows little, and it's their changes between members that test them. The runs have a frozen core, and on our test molecules r²SCAN's 2p shifts of Al, Si, P and S were on average 6 to 7% larger than all-electron PySCF's, by up to 0.6 eV, and some metals' were off by as large a share or more. A small shift whose initial- and final-state parts nearly cancel can be off by a larger one. A member with unlike atoms of an element gives the sort that its note names. Unless the quantity names an element, that atom can be of another element from one member to the next, as the one that binds comes first. Outside metals each face has its own zero, its vacuum level, so a change of binding energy between faces includes that of their potentials, and spectra wouldn't show it as it stands. Members can differ in their site and coverage, and their own records have the known errors."], "members": [{"member": "amorphous SiO₂ with 4.1 Si–CH₃ per nm²", "note": "1s of C in C4H8O, bonded to H, O and C, and to C of the surface; its sort is unchecked against measurements", "r²SCAN": 291.03, "HSE06": 291.1, "PBEsol": 291.02}, {"member": "amorphous SiO₂ with 4.1 F per nm²", "note": "1s of C in C4H8O, bonded to H, O and C, and to O of the surface; its sort is unchecked against measurements", "r²SCAN": 294.21, "HSE06": 294.33, "PBEsol": 294.1}, {"member": "amorphous SiO₂ with 4.1 OH per nm²", "note": "1s of C in C4H8O, bonded to H, O and C, and to O of the surface; its sort is unchecked against measurements", "r²SCAN": 294.02, "HSE06": 294.14, "PBEsol": 293.91}, {"member": "amorphous SiO₂ with 2.1 OSiMe₃ and 2.1 OH per nm²", "note": "1s of C in C4H8O, bonded to H, O and C, and to C of the surface; its sort is unchecked against measurements", "r²SCAN": 291.2, "HSE06": 291.26, "PBEsol": 291.19}, {"member": "dried amorphous SiO₂, with strained, exposed Si and 1.4 free OH per nm²", "note": "1s of C in C4H8O, bonded to H, O and C, and to O of the surface; its sort is unchecked against measurements", "r²SCAN": 293.91, "HSE06": 294.02, "PBEsol": 293.83}], "agreement": {"margin": 0.1, "all methods": {"on_each_member's_sign": {"agree": 5, "disagree": 0}, "on_each_pair's_order": {"agree": 9, "disagree": 0, "too_close_to_tell": 1}}, "HSE06 against r²SCAN": {"on_each_member's_sign": {"agree": 5, "disagree": 0}, "on_each_pair's_order": {"agree": 10, "disagree": 0}, "mean_difference": 0.096, "mean_absolute_difference_as_percent_of_the_mean_size": 0.0, "mean_absolute_difference_in_changes_between_members_as_percent_of_their_mean_size": 1.9}, "PBEsol against r²SCAN": {"on_each_member's_sign": {"agree": 5, "disagree": 0}, "on_each_pair's_order": {"agree": 9, "disagree": 0, "too_close_to_tell": 1}, "mean_difference": -0.064, "mean_absolute_difference_as_percent_of_the_mean_size": 0.0, "mean_absolute_difference_in_changes_between_members_as_percent_of_their_mean_size": 3.3}}}, {"quantity": "shift from free butanal's C bonded to H, O and C, in eV", "methods_and_checks": ["Plane-wave PAW DFT in VASP 6.6.1, as the difference of total energies with and without a core hole, corrected on a surface for the hole's periodic images. Each functional takes the same structure, which r²SCAN+rVV10 in our DFT code relaxed, mostly from a learned potential's proposal. Each element's binding energies are tied to one measured line, so the functionals' agreement on their size shows little, and it's their changes between members that test them. The runs have a frozen core, and on our test molecules r²SCAN's 2p shifts of Al, Si, P and S were on average 6 to 7% larger than all-electron PySCF's, by up to 0.6 eV, and some metals' were off by as large a share or more. A small shift whose initial- and final-state parts nearly cancel can be off by a larger one. A member with unlike atoms of an element gives the sort that its note names. Unless the quantity names an element, that atom can be of another element from one member to the next, as the one that binds comes first. Outside metals each face has its own zero, its vacuum level, so a change of binding energy between faces includes that of their potentials, and spectra wouldn't show it as it stands. Members can differ in their site and coverage, and their own records have the known errors."], "members": [{"member": "amorphous SiO₂ with 4.1 Si–CH₃ per nm²", "note": "1s of C in C4H8O, bonded to H, O and C, and to C of the surface; counted from free butanal's C bonded to H, O and C; its sort is unchecked against measurements", "r²SCAN": -2.62, "HSE06": -2.69, "PBEsol": -2.57}, {"member": "amorphous SiO₂ with 4.1 F per nm²", "note": "1s of C in C4H8O, bonded to H, O and C, and to O of the surface; counted from free butanal's C bonded to H, O and C; its sort is unchecked against measurements", "r²SCAN": 0.56, "HSE06": 0.55, "PBEsol": 0.51}, {"member": "amorphous SiO₂ with 4.1 OH per nm²", "note": "1s of C in C4H8O, bonded to H, O and C, and to O of the surface; counted from free butanal's C bonded to H, O and C; its sort is unchecked against measurements", "r²SCAN": 0.37, "HSE06": 0.36, "PBEsol": 0.32}, {"member": "amorphous SiO₂ with 2.1 OSiMe₃ and 2.1 OH per nm²", "note": "1s of C in C4H8O, bonded to H, O and C, and to C of the surface; counted from free butanal's C bonded to H, O and C; its sort is unchecked against measurements", "r²SCAN": -2.45, "HSE06": -2.53, "PBEsol": -2.4}, {"member": "dried amorphous SiO₂, with strained, exposed Si and 1.4 free OH per nm²", "note": "1s of C in C4H8O, bonded to H, O and C, and to O of the surface; counted from free butanal's C bonded to H, O and C; its sort is unchecked against measurements", "r²SCAN": 0.26, "HSE06": 0.24, "PBEsol": 0.24}], "agreement": {"margin": 0.1, "all methods": {"on_each_member's_sign": {"agree": 5, "disagree": 0}, "on_each_pair's_order": {"agree": 9, "disagree": 0, "too_close_to_tell": 1}}, "HSE06 against r²SCAN": {"on_each_member's_sign": {"agree": 5, "disagree": 0}, "on_each_pair's_order": {"agree": 10, "disagree": 0}, "mean_difference": -0.038, "mean_absolute_difference_as_percent_of_the_mean_size": 3.0, "mean_absolute_difference_in_changes_between_members_as_percent_of_their_mean_size": 2.2}, "PBEsol against r²SCAN": {"on_each_member's_sign": {"agree": 5, "disagree": 0}, "on_each_pair's_order": {"agree": 9, "disagree": 0, "too_close_to_tell": 1}, "mean_difference": -0.004, "mean_absolute_difference_as_percent_of_the_mean_size": 3.5, "mean_absolute_difference_in_changes_between_members_as_percent_of_their_mean_size": 3.3}}}, {"quantity": "shift from free butanal's C bonded to 2 H and 2 C, in eV", "methods_and_checks": ["Plane-wave PAW DFT in VASP 6.6.1, as the difference of total energies with and without a core hole, corrected on a surface for the hole's periodic images. Each functional takes the same structure, which r²SCAN+rVV10 in our DFT code relaxed, mostly from a learned potential's proposal. Each element's binding energies are tied to one measured line, so the functionals' agreement on their size shows little, and it's their changes between members that test them. The runs have a frozen core, and on our test molecules r²SCAN's 2p shifts of Al, Si, P and S were on average 6 to 7% larger than all-electron PySCF's, by up to 0.6 eV, and some metals' were off by as large a share or more. A small shift whose initial- and final-state parts nearly cancel can be off by a larger one. A member with unlike atoms of an element gives the sort that its note names. Unless the quantity names an element, that atom can be of another element from one member to the next, as the one that binds comes first. Outside metals each face has its own zero, its vacuum level, so a change of binding energy between faces includes that of their potentials, and spectra wouldn't show it as it stands. Members can differ in their site and coverage, and their own records have the known errors."], "members": [{"member": "amorphous SiO₂ with 4.1 Si–CH₃ per nm²", "note": "1s of C in C4H8O, bonded to 2 H and 2 C; counted from free butanal's C bonded to 2 H and 2 C (the one at 291.14 eV in r²SCAN, 1.50 and 1.52 Å from its heavy neighbours); its sort is unchecked against measurements. Of its like atoms that share a line, only the one with the hole gives the shift. They differ in the gas, so a step to another member can include a change of atom.", "r²SCAN": -1.74, "HSE06": -1.76, "PBEsol": -1.77}, {"member": "amorphous SiO₂ with 4.1 F per nm²", "note": "1s of C in C4H8O, bonded to 2 H and 2 C; counted from free butanal's C bonded to 2 H and 2 C (the one at 291.14 eV in r²SCAN, 1.50 and 1.52 Å from its heavy neighbours); its sort is unchecked against measurements. Of its like atoms that share a line, only the one with the hole gives the shift. They differ in the gas, so a step to another member can include a change of atom.", "r²SCAN": -0.79, "HSE06": -0.79, "PBEsol": -0.82}, {"member": "amorphous SiO₂ with 4.1 OH per nm²", "note": "1s of C in C4H8O, bonded to 2 H and 2 C; the mean of 1 at -0.68 and 1 at -0.66 in r²SCAN; counted from free butanal's C bonded to 2 H and 2 C (the one at 290.87 eV in r²SCAN, 1.52 and 1.52 Å from its heavy neighbours) and free butanal's C bonded to 2 H and 2 C (the one at 291.14 eV in r²SCAN, 1.50 and 1.52 Å from its heavy neighbours); its sort is unchecked against measurements", "r²SCAN": -0.67, "HSE06": -0.67, "PBEsol": -0.72}, {"member": "amorphous SiO₂ with 2.1 OSiMe₃ and 2.1 OH per nm²", "note": "1s of C in C4H8O, bonded to 2 H and 2 C; counted from free butanal's C bonded to 2 H and 2 C (the one at 291.14 eV in r²SCAN, 1.50 and 1.52 Å from its heavy neighbours); its sort is unchecked against measurements. Of its like atoms that share a line, only the one with the hole gives the shift. They differ in the gas, so a step to another member can include a change of atom.", "r²SCAN": -1.83, "HSE06": -1.84, "PBEsol": -1.87}, {"member": "dried amorphous SiO₂, with strained, exposed Si and 1.4 free OH per nm²", "note": "1s of C in C4H8O, bonded to 2 H and 2 C; counted from free butanal's C bonded to 2 H and 2 C (the one at 290.87 eV in r²SCAN, 1.52 and 1.52 Å from its heavy neighbours); its sort is unchecked against measurements. Of its like atoms that share a line, only the one with the hole gives the shift. They differ in the gas, so a step to another member can include a change of atom.", "r²SCAN": -0.57, "HSE06": -0.57, "PBEsol": -0.62}], "agreement": {"margin": 0.1, "all methods": {"on_each_member's_sign": {"agree": 5, "disagree": 0}, "on_each_pair's_order": {"agree": 7, "disagree": 0, "too_close_to_tell": 3}}, "HSE06 against r²SCAN": {"on_each_member's_sign": {"agree": 5, "disagree": 0}, "on_each_pair's_order": {"agree": 8, "disagree": 0, "too_close_to_tell": 2}, "mean_difference": -0.006, "mean_absolute_difference_as_percent_of_the_mean_size": 0.5, "mean_absolute_difference_in_changes_between_members_as_percent_of_their_mean_size": 1.4}, "PBEsol against r²SCAN": {"on_each_member's_sign": {"agree": 5, "disagree": 0}, "on_each_pair's_order": {"agree": 7, "disagree": 0, "too_close_to_tell": 3}, "mean_difference": -0.04, "mean_absolute_difference_as_percent_of_the_mean_size": 3.6, "mean_absolute_difference_in_changes_between_members_as_percent_of_their_mean_size": 1.7}}}, {"quantity": "shift from free butanal's C bonded to 3 H and C, in eV", "methods_and_checks": ["Plane-wave PAW DFT in VASP 6.6.1, as the difference of total energies with and without a core hole, corrected on a surface for the hole's periodic images. Each functional takes the same structure, which r²SCAN+rVV10 in our DFT code relaxed, mostly from a learned potential's proposal. Each element's binding energies are tied to one measured line, so the functionals' agreement on their size shows little, and it's their changes between members that test them. The runs have a frozen core, and on our test molecules r²SCAN's 2p shifts of Al, Si, P and S were on average 6 to 7% larger than all-electron PySCF's, by up to 0.6 eV, and some metals' were off by as large a share or more. A small shift whose initial- and final-state parts nearly cancel can be off by a larger one. A member with unlike atoms of an element gives the sort that its note names. Unless the quantity names an element, that atom can be of another element from one member to the next, as the one that binds comes first. Outside metals each face has its own zero, its vacuum level, so a change of binding energy between faces includes that of their potentials, and spectra wouldn't show it as it stands. Members can differ in their site and coverage, and their own records have the known errors."], "members": [{"member": "amorphous SiO₂ with 4.1 Si–CH₃ per nm²", "note": "1s of C in C4H8O, bonded to 3 H and C; counted from free butanal's C bonded to 3 H and C; its sort is unchecked against measurements", "r²SCAN": -1.06, "HSE06": -1.05, "PBEsol": -1.09}, {"member": "amorphous SiO₂ with 4.1 F per nm²", "note": "1s of C in C4H8O, bonded to 3 H and C; counted from free butanal's C bonded to 3 H and C; its sort is unchecked against measurements", "r²SCAN": -0.27, "HSE06": -0.25, "PBEsol": -0.31}, {"member": "amorphous SiO₂ with 4.1 OH per nm²", "note": "1s of C in C4H8O, bonded to 3 H and C; counted from free butanal's C bonded to 3 H and C; its sort is unchecked against measurements", "r²SCAN": -0.53, "HSE06": -0.53, "PBEsol": -0.59}, {"member": "amorphous SiO₂ with 2.1 OSiMe₃ and 2.1 OH per nm²", "note": "1s of C in C4H8O, bonded to 3 H and C; counted from free butanal's C bonded to 3 H and C; its sort is unchecked against measurements", "r²SCAN": -1.29, "HSE06": -1.28, "PBEsol": -1.34}, {"member": "dried amorphous SiO₂, with strained, exposed Si and 1.4 free OH per nm²", "note": "1s of C in C4H8O, bonded to 3 H and C; counted from free butanal's C bonded to 3 H and C; its sort is unchecked against measurements", "r²SCAN": -0.53, "HSE06": -0.52, "PBEsol": -0.57}], "agreement": {"margin": 0.1, "all methods": {"on_each_member's_sign": {"agree": 5, "disagree": 0}, "on_each_pair's_order": {"agree": 9, "disagree": 0, "too_close_to_tell": 1}}, "HSE06 against r²SCAN": {"on_each_member's_sign": {"agree": 5, "disagree": 0}, "on_each_pair's_order": {"agree": 9, "disagree": 0, "too_close_to_tell": 1}, "mean_difference": 0.01, "mean_absolute_difference_as_percent_of_the_mean_size": 1.4, "mean_absolute_difference_in_changes_between_members_as_percent_of_their_mean_size": 1.6}, "PBEsol against r²SCAN": {"on_each_member's_sign": {"agree": 5, "disagree": 0}, "on_each_pair's_order": {"agree": 9, "disagree": 0, "too_close_to_tell": 1}, "mean_difference": -0.044, "mean_absolute_difference_as_percent_of_the_mean_size": 6.0, "mean_absolute_difference_in_changes_between_members_as_percent_of_their_mean_size": 2.7}}}, {"quantity": "shift from the substrate's own line, of a surface atom that the species has changed, in eV", "methods_and_checks": ["Plane-wave PAW DFT in VASP 6.6.1, as the difference of total energies with and without a core hole, corrected on a surface for the hole's periodic images. Each functional takes the same structure, which r²SCAN+rVV10 in our DFT code relaxed, mostly from a learned potential's proposal. Each element's binding energies are tied to one measured line, so the functionals' agreement on their size shows little, and it's their changes between members that test them. The runs have a frozen core, and on our test molecules r²SCAN's 2p shifts of Al, Si, P and S were on average 6 to 7% larger than all-electron PySCF's, by up to 0.6 eV, and some metals' were off by as large a share or more. A small shift whose initial- and final-state parts nearly cancel can be off by a larger one. A member with unlike atoms of an element gives the sort that its note names. Unless the quantity names an element, that atom can be of another element from one member to the next, as the one that binds comes first. Outside metals each face has its own zero, its vacuum level, so a change of binding energy between faces includes that of their potentials, and spectra wouldn't show it as it stands. Members can differ in their site and coverage, and their own records have the known errors."], "members": [{"member": "amorphous SiO₂ with 4.1 Si–CH₃ per nm²", "note": "2p3/2 of surface Si bonded to 2 O and C, and to O of the species; its sort is unchecked against measurements", "r²SCAN": -1.11, "HSE06": -1.1, "PBEsol": -1.02}, {"member": "amorphous SiO₂ with 4.1 F per nm²", "note": "1s of surface O bonded to Si, and to C of the species; its sort is unchecked against measurements", "r²SCAN": -0.41, "HSE06": -0.41, "PBEsol": -0.36}, {"member": "amorphous SiO₂ with 4.1 OH per nm²", "note": "1s of surface O bonded to Si, and to C of the species; its sort is unchecked against measurements", "r²SCAN": 0.0, "HSE06": 0.03, "PBEsol": 0.06}, {"member": "amorphous SiO₂ with 2.1 OSiMe₃ and 2.1 OH per nm²", "note": "2p3/2 of surface Si bonded to O and 2 C, and to O of the species; its sort is unchecked against measurements", "r²SCAN": -2.19, "HSE06": -2.21, "PBEsol": -2.06}, {"member": "dried amorphous SiO₂, with strained, exposed Si and 1.4 free OH per nm²", "note": "2p3/2 of surface Si bonded to 3 O, and to O of the species; its sort is unchecked against measurements", "r²SCAN": -0.06, "HSE06": -0.05, "PBEsol": -0.05}], "agreement": {"margin": 0.1, "all methods": {"on_each_member's_sign": {"agree": 3, "disagree": 0, "too_close_to_tell": 2}, "on_each_pair's_order": {"agree": 9, "disagree": 0, "too_close_to_tell": 1}}, "HSE06 against r²SCAN": {"on_each_member's_sign": {"agree": 3, "disagree": 0, "too_close_to_tell": 2}, "on_each_pair's_order": {"agree": 9, "disagree": 0, "too_close_to_tell": 1}, "mean_difference": 0.006, "mean_absolute_difference_as_percent_of_the_mean_size": 1.9, "mean_absolute_difference_in_changes_between_members_as_percent_of_their_mean_size": 2.0}, "PBEsol against r²SCAN": {"on_each_member's_sign": {"agree": 3, "disagree": 0, "too_close_to_tell": 2}, "on_each_pair's_order": {"agree": 9, "disagree": 0, "too_close_to_tell": 1}, "mean_difference": 0.068, "mean_absolute_difference_as_percent_of_the_mean_size": 9.0, "mean_absolute_difference_in_changes_between_members_as_percent_of_their_mean_size": 5.2}}}]}